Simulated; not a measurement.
{"material": "amorphous GeO₂ on SiGe", "family": "amorphous insulators on silicon, germanium and other cubic channels", "design": {"channel": "SiGe", "host": "Ge", "guest": null, "share": 0.4, "nitrogen": 0}, "what": "one periodic stack of amorphous GeO₂ and SiGe(001), with two interfaces", "formula": "Ge88O104Si44", "method": "A stack is periodic, with two abrupt interfaces on SiGe(001), and has no native oxide, interlayer, hydrogen or fixed charge. The insulator has just enough extra anions to take the electrons of the faces' cut bonds. The channel is an unstrained, ordered cell of eight atoms, and not a random alloy. The insulator was melted and quenched between the faces by the learned potential PET-MAD, with every mass set to 25 u, under restraints that keep the channel whole, its back bonds free of anions, the anions apart and the film unpolarised. Then r²SCAN relaxed it for up to about eight steps at one k-point, with the channel's inner planes held, and lined up the two sides by the potentials at their atoms. The insulator's edges are medians over 6 cells of the glass alone, which PET-MAD quenched and r²SCAN relaxed. They are from PBE0 with 1/ε∞ of exact exchange, in one snapshot of PET-MAD's zero-point and 300 K vibrations. The channel's edges are HSE06's at r²SCAN's lattice, with the valence edge raised as spin–orbit coupling raises r²SCAN's. The code is our DFT code, but for the channel's lattice and spin–orbit shift and the glass's ε∞, which are VASP's.", "check_against_measurements": {"summary": "This method failed its check, against internal photoemission from one group on 12 channels and photoemission from seven groups on silicon. Between channels, a change in the insulator's conduction edge over the channel's valence edge was 0.68 eV off (root mean square), where 0.5 was allowed and predicting no change gives 0.70. A change of insulator was 0.69 eV off for electrons, against 0.64, and 0.87 for holes, against 0.92. Without silica, both were about twice as far off as predicting no change. Against internal photoemission, the conduction edges of insulators other than silica lay 0.5 eV too low on silicon, on average, and 0.5 eV too high on germanium. Barriers for holes were 0.7 eV too high on average, and Al₂O₃'s and HfO₂'s on silicon 0.9 to 2.3 eV too high. Nine of the alloy channels weren't compared, SiGe among them. The channel's gap, which the barrier for electrons subtracts, is unchecked, as are the density, the permittivity and the bonds.", "properties": {}}, "caveats": ["The potential feels no long-range field, and it sets where the ions near the interface end up, and so the interface's dipole. Melting eight pairs again in r²SCAN moved their mean barriers by up to 0.7 eV, and the standard errors leave that out.", "A stack has a gap if r²SCAN gives it over 0.3 eV at its one k-point. The others are averaged in, and the mean is unsound if they are the majority.", "By our own rule, a cell is partly crystallised if its cations' strongest Bragg peak is over half a perfect crystal's. Glassy ones have 0.15 to 0.4 of it, and some lie between.", "The hybrid's gaps of these glasses can miss those of real films by about 2 eV either way. Silica's is 9.9 eV against a measured 8.9 (Afanas'ev and Stesmans, 2000)."], "this_stack": {"electron_barrier_ev": null, "hole_barrier_ev": null, "r2scan_gap_at_one_k_point_ev": 0.252}, "mean_of_all_stacks": {"electron_barrier_ev": null, "hole_barrier_ev": null, "percent_with_a_gap": 40.0}, "partly_crystallised": false, "strongest_bragg_peak_of_the_cations": 0.208, "mean_atom_of_the_channel_faces": {"bonds_to_insulator_anions": 2.062, "bonds_to_insulator_cations": 0.0, "bonds_along_the_face": 0.0, "share_with_under_four_bonds": 0.0}, "largest_force_left_ev_angstrom": 0.146, "quench_ps": 14.4, "structure_from_learned_potential": {"lattice_angstrom": [[11.106, 0.0, 0.0], [0.0, 11.106, 0.0], [0.0, 0.0, 33.847]], "sites_fractional": [["Si", 0.041, 0.0165, 0.4067], ["Ge", 0.2586, 0.2267, 0.4033], ["Si", 0.0398, 0.5047, 0.4202], ["Ge", 0.2264, 0.7389, 0.4114], ["Si", 0.541, 0.004, 0.4235], ["Ge", 0.7312, 0.2266, 0.4052], ["Si", 0.5471, 0.5195, 0.4146], ["Ge", 0.7404, 0.7373, 0.4026], ["Si", 0.1292, 0.3754, 0.3719], ["Ge", 0.4019, 0.1097, 0.3646], ["Si", 0.1248, 0.8714, 0.365], ["Ge", 0.3872, 0.6222, 0.3762], ["Si", 0.6258, 0.3793, 0.3682], ["Ge", 0.8833, 0.1148, 0.3693], ["Si", 0.6119, 0.8812, 0.3687], ["Ge", 0.893, 0.6096, 0.3731], ["Si", 0.0039, 0.2515, 0.3298], ["Ge", 0.2516, 0.0015, 0.3266], ["Si", 0.9999, 0.7443, 0.3284], ["Ge", 0.2522, 0.504, 0.331], ["Si", 0.5064, 0.2549, 0.3267], ["Ge", 0.7465, 0.9982, 0.3282], ["Si", 0.4979, 0.7484, 0.3296], ["Ge", 0.7543, 0.5024, 0.3287], ["Si", 0.1223, 0.125, 0.2871], ["Ge", 0.3778, 0.375, 0.2871], ["Si", 0.1223, 0.625, 0.2871], ["Ge", 0.3778, 0.875, 0.2871], ["Si", 0.6223, 0.125, 0.2871], ["Ge", 0.8778, 0.375, 0.2871], ["Si", 0.6223, 0.625, 0.2871], ["Ge", 0.8778, 0.875, 0.2871], ["Si", 0.0027, 0.0, 0.2461], ["Ge", 0.2472, 0.25, 0.2461], ["Si", 0.0027, 0.5, 0.2461], ["Ge", 0.2472, 0.75, 0.2461], ["Si", 0.5027, 0.0, 0.2461], ["Ge", 0.7472, 0.25, 0.2461], ["Si", 0.5027, 0.5, 0.2461], ["Ge", 0.7472, 0.75, 0.2461], ["Si", 0.1223, 0.375, 0.2051], ["Ge", 0.3778, 0.125, 0.2051], ["Si", 0.1223, 0.875, 0.2051], ["Ge", 0.3778, 0.625, 0.2051], ["Si", 0.6223, 0.375, 0.2051], ["Ge", 0.8778, 0.125, 0.2051], ["Si", 0.6223, 0.875, 0.2051], ["Ge", 0.8778, 0.625, 0.2051], ["Si", 0.0027, 0.25, 0.1641], ["Ge", 0.2472, 0.0, 0.1641], ["Si", 0.0027, 0.75, 0.1641], ["Ge", 0.2472, 0.5, 0.1641], ["Si", 0.5027, 0.25, 0.1641], ["Ge", 0.7472, 0.0, 0.1641], ["Si", 0.5027, 0.75, 0.1641], ["Ge", 0.7472, 0.5, 0.1641], ["Si", 0.1223, 0.125, 0.123], ["Ge", 0.3778, 0.375, 0.123], ["Si", 0.1223, 0.625, 0.123], ["Ge", 0.3778, 0.875, 0.123], ["Si", 0.6223, 0.125, 0.123], ["Ge", 0.8778, 0.375, 0.123], ["Si", 0.6223, 0.625, 0.123], ["Ge", 0.8778, 0.875, 0.123], ["Si", 0.9986, 0.0009, 0.0822], ["Ge", 0.2491, 0.2535, 0.08], ["Si", 0.003, 0.5006, 0.0837], ["Ge", 0.2472, 0.7513, 0.0805], ["Si", 0.496, 0.0096, 0.0808], ["Ge", 0.7469, 0.2496, 0.0801], ["Si", 0.5011, 0.4988, 0.0802], ["Ge", 0.7441, 0.7576, 0.0832], ["Si", 0.1172, 0.3796, 0.041], ["Ge", 0.3855, 0.1415, 0.0351], ["Si", 0.1147, 0.8773, 0.0409], ["Ge", 0.3765, 0.6252, 0.0387], ["Si", 0.6222, 0.3742, 0.0376], ["Ge", 0.8791, 0.1237, 0.0391], ["Si", 0.6176, 0.8835, 0.0423], ["Ge", 0.8871, 0.6382, 0.0471], ["Si", 0.0185, 0.2355, 0.0003], ["Ge", 0.2246, 0.0256, 0.0032], ["Si", 0.0103, 0.737, 0.9992], ["Ge", 0.2191, 0.5253, 0.9982], ["Si", 0.5329, 0.2436, 0.9883], ["Ge", 0.7285, 0.0168, 0.9973], ["Si", 0.5304, 0.7321, 0.0038], ["Ge", 0.7504, 0.5259, 0.0078], ["O", 0.4866, 0.9768, 0.8389], ["Ge", 0.4704, 0.4121, 0.9086], ["O", 0.9502, 0.4349, 0.5487], ["Ge", 0.7315, 0.122, 0.8054], ["O", 0.188, 0.3848, 0.5247], ["O", 0.4023, 0.0162, 0.4395], ["O", 0.6261, 0.1336, 0.9824], ["O", 0.1318, 0.2516, 0.8415], ["O", 0.5023, 0.362, 0.5381], ["O", 0.6081, 0.0795, 0.7756], ["O", 0.111, 0.0617, 0.9023], ["Ge", 0.1502, 0.7652, 0.7434], ["Ge", 0.5224, 0.4825, 0.5059], ["O", 0.5313, 0.539, 0.932], ["O", 0.8694, 0.097, 0.6826], ["O", 0.3563, 0.4559, 0.8053], ["O", 0.9717, 0.5292, 0.7137], ["O", 0.5947, 0.9143, 0.5816], ["O", 0.4199, 0.5927, 0.6587], ["O", 0.7632, 0.6941, 0.5811], ["Ge", 0.6208, 0.8916, 0.6801], ["Ge", 0.3516, 0.1114, 0.4778], ["Ge", 0.5631, 0.69, 0.9211], ["Ge", 0.0856, 0.3912, 0.8216], ["O", 0.2566, 0.4636, 0.9532], ["O", 0.2407, 0.8133, 0.458], ["O", 0.1204, 0.3845, 0.771], ["O", 0.864, 0.824, 0.7966], ["Ge", 0.2499, 0.0016, 0.7749], ["Ge", 0.2498, 0.9929, 0.9104], ["O", 0.2051, 0.0945, 0.7355], ["O", 0.7977, 0.272, 0.4506], ["Ge", 0.7578, 0.6658, 0.526], ["O", 0.1379, 0.1226, 0.4126], ["O", 0.8155, 0.8095, 0.4435], ["O", 0.5205, 0.446, 0.4556], ["Ge", 0.5396, 0.29, 0.7294], ["Ge", 0.3371, 0.7363, 0.8692], ["Ge", 0.9487, 0.388, 0.5984], ["O", 0.9347, 0.7889, 0.9623], ["O", 0.7723, 0.6949, 0.7292], ["O", 0.0101, 0.4413, 0.4626], ["O", 0.2498, 0.0608, 0.8222], ["O", 0.7171, 0.7204, 0.9169], ["O", 0.1216, 0.1406, 0.9866], ["O", 0.4391, 0.1697, 0.7258], ["O", 0.5174, 0.6656, 0.586], ["Ge", 0.3467, 0.8515, 0.6739], ["Ge", 0.7668, 0.1096, 0.7203], ["Ge", 0.826, 0.186, 0.4926], ["O", 0.9153, 0.1858, 0.876], ["O", 0.6647, 0.5455, 0.5173], ["Ge", 0.0534, 0.1274, 0.8596], ["O", 0.9023, 0.852, 0.8837], ["O", 0.645, 0.6434, 0.997], ["O", 0.4864, 0.3976, 0.6965], ["O", 0.9082, 0.7284, 0.658], ["Ge", 0.6476, 0.0441, 0.606], ["O", 0.1558, 0.505, 0.8476], ["O", 0.0071, 0.0117, 0.827], ["Ge", 0.2037, 0.4921, 0.9007], ["Ge", 0.2564, 0.5249, 0.5368], ["O", 0.9747, 0.2254, 0.5067], ["O", 0.045, 0.306, 0.6957], ["O", 0.6133, 0.1312, 0.4232], ["O", 0.3594, 0.1025, 0.8973], ["O", 0.7186, 0.2567, 0.8303], ["O", 0.0674, 0.8603, 0.5225], ["O", 0.6092, 0.0315, 0.6567], ["O", 0.2373, 0.7766, 0.7005], ["O", 0.0473, 0.4656, 0.9132], ["O", 0.1585, 0.8767, 0.7784], ["Ge", 0.4809, 0.3678, 0.8184], ["O", 0.27, 0.2366, 0.664], ["Ge", 0.1197, 0.2605, 0.6528], ["O", 0.2306, 0.0371, 0.5004], ["O", 0.9268, 0.3974, 0.8237], ["O", 0.4957, 0.7761, 0.9594], ["O", 0.4138, 0.6043, 0.7425], ["O", 0.84, 0.5213, 0.9645], ["Ge", 0.6256, 0.7708, 0.5989], ["O", 0.905, 0.6535, 0.5106], ["O", 0.9427, 0.291, 0.964], ["O", 0.1132, 0.6429, 0.9861], ["Ge", 0.3806, 0.6491, 0.6133], ["O", 0.3072, 0.2454, 0.4543], ["O", 0.4704, 0.1242, 0.5115], ["O", 0.5964, 0.9263, 0.46], ["O", 0.3439, 0.7162, 0.8177], ["O", 0.839, 0.1165, 0.7662], ["O", 0.6412, 0.6265, 0.426], ["O", 0.4885, 0.8315, 0.6974], ["O", 0.7497, 0.0042, 0.8388], ["Ge", 0.523, 0.9502, 0.7898], ["O", 0.7604, 0.9599, 0.9492], ["O", 0.3904, 0.565, 0.5127], ["O", 0.5689, 0.3596, 0.7748], ["Ge", 0.7398, 0.9003, 0.4771], ["Ge", 0.8233, 0.8312, 0.9281], ["Ge", 0.035, 0.3728, 0.509], ["Ge", 0.8426, 0.3128, 0.857], ["O", 0.5525, 0.4073, 0.8629], ["O", 0.0017, 0.782, 0.7285], ["O", 0.0966, 0.3688, 0.6151], ["O", 0.7013, 0.8077, 0.5176], ["O", 0.5685, 0.166, 0.5878], ["O", 0.7225, 0.9363, 0.72], ["O", 0.3932, 0.9456, 0.7613], ["O", 0.1271, 0.6189, 0.4267], ["Ge", 0.3849, 0.0964, 0.847], ["Ge", 0.7516, 0.8164, 0.7611], ["O", 0.4932, 0.7368, 0.8781], ["O", 0.6772, 0.2337, 0.7105], ["O", 0.497, 0.3031, 0.9465], ["O", 0.0174, 0.7024, 0.5848], ["O", 0.0259, 0.9581, 0.4505], ["Ge", 0.8838, 0.921, 0.838], ["Ge", 0.8964, 0.6576, 0.6132], ["O", 0.2689, 0.8752, 0.8772], ["O", 0.0524, 0.1286, 0.6323], ["O", 0.2619, 0.6414, 0.9013], ["O", 0.1524, 0.6245, 0.5166], ["O", 0.2292, 0.4728, 0.6987], ["O", 0.6095, 0.8199, 0.7825], ["Ge", 0.1464, 0.9169, 0.4815], ["Ge", 0.9155, 0.6718, 0.7066], ["Ge", 0.3233, 0.5963, 0.7855], ["O", 0.7173, 0.2303, 0.5271], ["O", 0.2673, 0.9506, 0.9591], ["Ge", 0.0948, 0.4321, 0.7232], ["O", 0.3278, 0.3932, 0.8881], ["Ge", 0.313, 0.1281, 0.6988], ["O", 0.3302, 0.0046, 0.6675], ["Ge", 0.3817, 0.5138, 0.7013], ["Ge", 0.5648, 0.2176, 0.5387], ["O", 0.8062, 0.0354, 0.6041], ["O", 0.8182, 0.0282, 0.4917], ["Ge", 0.895, 0.1327, 0.6331], ["O", 0.3404, 0.7984, 0.6246], ["Ge", 0.9151, 0.4191, 0.9346], ["O", 0.4367, 0.2189, 0.8218], ["O", 0.6761, 0.7821, 0.6476], ["O", 0.8523, 0.2724, 0.613], ["Ge", 0.0359, 0.7119, 0.5335], ["O", 0.1766, 0.6244, 0.7654], ["O", 0.8756, 0.5072, 0.6225], ["O", 0.8024, 0.3922, 0.8992], ["O", 0.2802, 0.5578, 0.5873]]}, "structure_after_r2scan": {"lattice_angstrom": [[11.106, 0.0, 0.0], [0.0, 11.106, 0.0], [0.0, 0.0, 33.847]], "sites_fractional": [["Si", 0.0439, 0.0119, 0.406], ["Ge", 0.259, 0.222, 0.402], ["Si", 0.0421, 0.5041, 0.4174], ["Ge", 0.2283, 0.7372, 0.4104], ["Si", 0.5409, 0.0008, 0.4216], ["Ge", 0.727, 0.2288, 0.4053], ["Si", 0.543, 0.5169, 0.4122], ["Ge", 0.7429, 0.7296, 0.4018], ["Si", 0.132, 0.3712, 0.3714], ["Ge", 0.4045, 0.1043, 0.3649], ["Si", 0.1271, 0.8692, 0.3642], ["Ge", 0.3861, 0.6228, 0.3755], ["Si", 0.6221, 0.3749, 0.3671], ["Ge", 0.8831, 0.1156, 0.3714], ["Si", 0.6179, 0.8759, 0.3697], ["Ge", 0.8947, 0.6063, 0.3722], ["Si", 0.0029, 0.2498, 0.3298], ["Ge", 0.2519, 0.0016, 0.3261], ["Si", 0.0, 0.7435, 0.3278], ["Ge", 0.2515, 0.5029, 0.3303], ["Si", 0.5012, 0.2511, 0.3261], ["Ge", 0.747, 0.9986, 0.3287], ["Si", 0.4991, 0.7493, 0.3294], ["Ge", 0.7524, 0.4999, 0.3283], ["Si", 0.1223, 0.125, 0.2871], ["Ge", 0.3778, 0.375, 0.2871], ["Si", 0.1223, 0.625, 0.2871], ["Ge", 0.3778, 0.875, 0.2871], ["Si", 0.6223, 0.125, 0.2871], ["Ge", 0.8778, 0.375, 0.2871], ["Si", 0.6223, 0.625, 0.2871], ["Ge", 0.8778, 0.875, 0.2871], ["Si", 0.0027, 0.0, 0.2461], ["Ge", 0.2472, 0.25, 0.2461], ["Si", 0.0027, 0.5, 0.2461], ["Ge", 0.2472, 0.75, 0.2461], ["Si", 0.5027, 0.0, 0.2461], ["Ge", 0.7472, 0.25, 0.2461], ["Si", 0.5027, 0.5, 0.2461], ["Ge", 0.7472, 0.75, 0.2461], ["Si", 0.1223, 0.375, 0.2051], ["Ge", 0.3778, 0.125, 0.2051], ["Si", 0.1223, 0.875, 0.2051], ["Ge", 0.3778, 0.625, 0.2051], ["Si", 0.6223, 0.375, 0.2051], ["Ge", 0.8778, 0.125, 0.2051], ["Si", 0.6223, 0.875, 0.2051], ["Ge", 0.8778, 0.625, 0.2051], ["Si", 0.0027, 0.25, 0.1641], ["Ge", 0.2472, 0.0, 0.1641], ["Si", 0.0027, 0.75, 0.1641], ["Ge", 0.2472, 0.5, 0.1641], ["Si", 0.5027, 0.25, 0.1641], ["Ge", 0.7472, 0.0, 0.1641], ["Si", 0.5027, 0.75, 0.1641], ["Ge", 0.7472, 0.5, 0.1641], ["Si", 0.1223, 0.125, 0.123], ["Ge", 0.3778, 0.375, 0.123], ["Si", 0.1223, 0.625, 0.123], ["Ge", 0.3778, 0.875, 0.123], ["Si", 0.6223, 0.125, 0.123], ["Ge", 0.8778, 0.375, 0.123], ["Si", 0.6223, 0.625, 0.123], ["Ge", 0.8778, 0.875, 0.123], ["Si", 0.9967, 0.0002, 0.0823], ["Ge", 0.2505, 0.25, 0.0804], ["Si", 0.9995, 0.5015, 0.0847], ["Ge", 0.2451, 0.7525, 0.0814], ["Si", 0.4957, 0.0087, 0.0807], ["Ge", 0.7458, 0.2494, 0.0801], ["Si", 0.5007, 0.498, 0.0805], ["Ge", 0.7436, 0.7578, 0.0837], ["Si", 0.1112, 0.3737, 0.0439], ["Ge", 0.383, 0.1352, 0.0337], ["Si", 0.1086, 0.872, 0.0413], ["Ge", 0.3765, 0.6272, 0.0401], ["Si", 0.6196, 0.3716, 0.0369], ["Ge", 0.876, 0.1213, 0.0387], ["Si", 0.617, 0.8814, 0.0424], ["Ge", 0.8824, 0.636, 0.0469], ["Si", 0.0194, 0.2306, 0.0012], ["Ge", 0.219, 0.0167, 0.0043], ["Si", 0.0062, 0.7308, 0.999], ["Ge", 0.2129, 0.5228, 0.0062], ["Si", 0.5308, 0.2376, 0.989], ["Ge", 0.7256, 0.0126, 0.9975], ["Si", 0.5307, 0.7298, 0.0045], ["Ge", 0.748, 0.5228, 0.0075], ["O", 0.4631, 0.9444, 0.8413], ["Ge", 0.4644, 0.4047, 0.9098], ["O", 0.9445, 0.4211, 0.5458], ["Ge", 0.6998, 0.1159, 0.807], ["O", 0.1845, 0.3781, 0.5238], ["O", 0.404, 0.0074, 0.4406], ["O", 0.628, 0.1318, 0.981], ["O", 0.116, 0.2419, 0.8428], ["O", 0.5477, 0.3663, 0.5367], ["O", 0.5776, 0.0613, 0.7787], ["O", 0.0917, 0.0431, 0.9023], ["Ge", 0.1279, 0.7407, 0.7468], ["Ge", 0.5249, 0.4868, 0.5044], ["O", 0.5198, 0.5317, 0.9342], ["O", 0.8343, 0.0992, 0.6823], ["O", 0.3332, 0.3987, 0.8025], ["O", 0.932, 0.514, 0.7158], ["O", 0.5751, 0.8883, 0.5822], ["O", 0.3926, 0.5782, 0.6665], ["O", 0.7512, 0.6868, 0.5816], ["Ge", 0.5999, 0.8801, 0.6808], ["Ge", 0.3509, 0.1086, 0.4761], ["Ge", 0.5518, 0.683, 0.9222], ["Ge", 0.0654, 0.3702, 0.8172], ["O", 0.2489, 0.4448, 0.9622], ["O", 0.2482, 0.8034, 0.4585], ["O", 0.0858, 0.3474, 0.7659], ["O", 0.8481, 0.824, 0.7951], ["Ge", 0.2256, 0.9732, 0.7794], ["Ge", 0.2259, 0.9672, 0.9121], ["O", 0.1688, 0.0539, 0.7387], ["O", 0.7785, 0.2875, 0.4522], ["Ge", 0.7565, 0.6875, 0.525], ["O", 0.1392, 0.1182, 0.414], ["O", 0.8113, 0.7892, 0.4462], ["O", 0.5145, 0.449, 0.4547], ["Ge", 0.4989, 0.2683, 0.7332], ["Ge", 0.3129, 0.7133, 0.8716], ["Ge", 0.9395, 0.371, 0.5946], ["O", 0.9311, 0.7758, 0.9603], ["O", 0.7519, 0.6908, 0.7289], ["O", 0.0086, 0.4431, 0.4606], ["O", 0.239, 0.0554, 0.8228], ["O", 0.7042, 0.7158, 0.9141], ["O", 0.1224, 0.1368, 0.9869], ["O", 0.3898, 0.155, 0.7357], ["O", 0.5058, 0.6382, 0.594], ["Ge", 0.3281, 0.8323, 0.6782], ["Ge", 0.7335, 0.1031, 0.7204], ["Ge", 0.8276, 0.1857, 0.4878], ["O", 0.9017, 0.1736, 0.8784], ["O", 0.642, 0.5912, 0.5132], ["Ge", 0.0385, 0.1164, 0.8606], ["O", 0.8891, 0.8446, 0.8826], ["O", 0.6434, 0.6404, 0.9941], ["O", 0.4409, 0.3766, 0.7021], ["O", 0.89, 0.7109, 0.6577], ["Ge", 0.627, 0.0232, 0.6041], ["O", 0.1475, 0.4941, 0.8325], ["O", 0.9894, 0.0084, 0.8256], ["Ge", 0.1996, 0.4784, 0.9143], ["Ge", 0.2512, 0.5153, 0.5389], ["O", 0.9772, 0.2215, 0.5013], ["O", 0.0049, 0.2997, 0.6908], ["O", 0.6123, 0.1299, 0.4238], ["O", 0.3392, 0.0736, 0.901], ["O", 0.7004, 0.2462, 0.8349], ["O", 0.0704, 0.856, 0.5218], ["O", 0.5819, 0.0135, 0.6544], ["O", 0.2211, 0.7568, 0.7053], ["O", 0.0449, 0.4482, 0.9081], ["O", 0.1409, 0.8438, 0.7851], ["Ge", 0.465, 0.3418, 0.8217], ["O", 0.2369, 0.2143, 0.6702], ["Ge", 0.0932, 0.2413, 0.6527], ["O", 0.2321, 0.0322, 0.4996], ["O", 0.9093, 0.3819, 0.8241], ["O", 0.4893, 0.7721, 0.9602], ["O", 0.3578, 0.5714, 0.7517], ["O", 0.8464, 0.5178, 0.9649], ["Ge", 0.6114, 0.749, 0.6024], ["O", 0.9019, 0.645, 0.5141], ["O", 0.949, 0.2843, 0.963], ["O", 0.1062, 0.631, 0.9865], ["Ge", 0.3652, 0.6283, 0.6193], ["O", 0.3071, 0.243, 0.4533], ["O", 0.4654, 0.1333, 0.5108], ["O", 0.6, 0.9257, 0.4599], ["O", 0.3141, 0.6709, 0.8222], ["O", 0.8021, 0.1218, 0.7663], ["O", 0.6407, 0.6198, 0.4232], ["O", 0.4721, 0.8172, 0.7004], ["O", 0.7305, 0.996, 0.8388], ["Ge", 0.4995, 0.927, 0.7919], ["O", 0.7551, 0.9505, 0.9493], ["O", 0.3872, 0.5516, 0.5166], ["O", 0.5541, 0.3215, 0.7783], ["Ge", 0.7477, 0.9068, 0.4731], ["Ge", 0.8147, 0.821, 0.9282], ["Ge", 0.0343, 0.3687, 0.5055], ["Ge", 0.8289, 0.2996, 0.8592], ["O", 0.5352, 0.4106, 0.8626], ["O", 0.9856, 0.7706, 0.7273], ["O", 0.0853, 0.3401, 0.6119], ["O", 0.7397, 0.8417, 0.5211], ["O", 0.5622, 0.1519, 0.5851], ["O", 0.6987, 0.9302, 0.7209], ["O", 0.3684, 0.9195, 0.7641], ["O", 0.1294, 0.6169, 0.426], ["Ge", 0.3723, 0.0706, 0.8514], ["Ge", 0.732, 0.8093, 0.7615], ["O", 0.4684, 0.7171, 0.8804], ["O", 0.6244, 0.2072, 0.7083], ["O", 0.4906, 0.2927, 0.9461], ["O", 0.0074, 0.7079, 0.5859], ["O", 0.0338, 0.9411, 0.4482], ["Ge", 0.8666, 0.9165, 0.8378], ["Ge", 0.8885, 0.6466, 0.6117], ["O", 0.2435, 0.8539, 0.8767], ["O", 0.0261, 0.1065, 0.6348], ["O", 0.2281, 0.63, 0.9052], ["O", 0.1489, 0.6184, 0.5201], ["O", 0.1887, 0.462, 0.6955], ["O", 0.5913, 0.8022, 0.7833], ["Ge", 0.1528, 0.9091, 0.4805], ["Ge", 0.8938, 0.6618, 0.7069], ["Ge", 0.2613, 0.5449, 0.7959], ["O", 0.7264, 0.1842, 0.5276], ["O", 0.2399, 0.9259, 0.9606], ["Ge", 0.058, 0.4188, 0.7212], ["O", 0.3152, 0.3937, 0.8913], ["Ge", 0.2769, 0.1034, 0.7043], ["O", 0.3096, 0.9859, 0.672], ["Ge", 0.3398, 0.4968, 0.7074], ["Ge", 0.574, 0.211, 0.5366], ["O", 0.7857, 0.0146, 0.6054], ["O", 0.8341, 0.0367, 0.4721], ["Ge", 0.8697, 0.1198, 0.6325], ["O", 0.3254, 0.7792, 0.629], ["Ge", 0.9137, 0.4115, 0.9351], ["O", 0.4551, 0.1941, 0.839], ["O", 0.6611, 0.768, 0.6508], ["O", 0.8385, 0.2575, 0.6087], ["Ge", 0.0331, 0.7109, 0.5345], ["O", 0.1303, 0.5951, 0.765], ["O", 0.8743, 0.4944, 0.6188], ["O", 0.7979, 0.3861, 0.9006], ["O", 0.2697, 0.54, 0.5902]]}, "definitions": "The barrier for holes is the channel's valence edge less the insulator's, and that for electrons is the insulator's conduction edge less the channel's. By our own rule, the glass's valence edge passes over one filled level for every 20 anions, which in oxides usually puts it 0.2 to 0.7 eV under the highest, and with nitrogen can put it further. Its conduction edge passes over up to as many empty levels that are spread over fewer than ten atoms.", "notes_on_the_results": {"why_null": "Most of this design's stacks have no gap, so charge can cross their interfaces and pin the line-up. The mean barriers are left null, as are those of each stack with no gap."}, "run_times": ["r²SCAN and HSE06 on the channel's crystal in our DFT code (8 atoms): 40 s on 16 vCPUs (AMD EPYC).", "melt, quench and vibrations of the glass with PET-MAD, 6 runs (114 atoms): 2,234 to 2,953 s each on 4 vCPUs (AMD EPYC).", "r²SCAN relaxation of the glass in our DFT code, 6 runs (114 atoms): 148 to 634 s each on 16 vCPUs (AMD EPYC, Intel Xeon).", "levels of the glass in our DFT code, once with HSE06 and twice with dielectric-dependent PBE0, 6 runs (114 atoms): 408 to 4,064 s each on 16 vCPUs (AMD EPYC, Intel Xeon).", "melt and quench of the insulator on the channel with PET-MAD, 10 runs (236 atoms): 1,265 to 1,844 s each on 16 vCPUs (AMD EPYC).", "r²SCAN relaxation of the stack in our DFT code, 10 runs (236 atoms): 173 to 905 s each on 16 vCPUs (AMD EPYC, Intel Xeon)."]}